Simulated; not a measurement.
{"formula": "CsMoH2Br8", "space_group": "P-1", "property": "effective masses", "method": {"name": "r²SCAN+U+rVV10 without spin–orbit coupling or phonons, as the bare bands' conductivity masses, averaged over each edge's carriers at 300 K", "program": "The DFT code and BoltzTraP2 26.3.1", "known_error": "We have no test on magnets, whose masses depend strongly on the functional and the U."}, "notes": ["A carrier's mass is the harmonic mean over directions.", "The distance to the next band is the least at one k-point, among the states within 0.1 eV of the edge.", "A density-of-states mass is that of one band with both spins which would hold as many carriers.", "The moments are held in their order, which a real crystal may have lost at 300 K. Another order, even of nearly the same energy, can halve or double a heavy mass.", "These masses can depend strongly on the U, and with the same U two codes differed by a quarter in one of our tests. Real carriers in such a crystal may hop as small polarons, which are left out.", "Coordinates of k are in the reciprocal axes of the conventional cell.", "The remaining notes are on the crystal's structure and ground state.", "r²SCAN+U+rVV10 can choose the wrong magnetic order, or give one to a crystal that really has none."], "caution": "Some of these results are doubtful; see the notes after them.", "structure": {"cell": {"a": 6.601, "b": 6.48, "c": 9.234, "alpha": 91.67, "beta": 61.31, "gamma": 81.49}, "sites": [["Cs", "1a", 0, 0, 0], ["Mo", "1b", 0, 0, 0.5], ["H", "2i", 0.5383, 0.628, 0.2861], ["Br", "2i", 0.005, 0.316, 0.6561], ["Br", "2i", 0.3083, 0.1068, 0.2364], ["Br", "2i", 0.3175, 0.7889, 0.5457], ["Br", "2i", 0.332, 0.446, 0.8912]], "relaxed_in": "r²SCAN+U+rVV10 (U = 2.7 eV on Mo)", "starting_structure": "a calculated one from the Alexandria database"}, "values": {"electron_mass_mₑ": 1.5, "electron_masses_by_direction_mₑ": {"at 11° from [1−10]": 0.96, "at 12° from [110]": 1.2, "normal to the ab plane": 6.7}, "electron_density_of_states_mass_mₑ": 0.93, "effective_density_of_conduction_states_at_300_K_per_cm3": 2.2e+19, "conduction_bottom_at": "Γ", "distance_to_the_next_conduction_band_of_its_spin_eV": 0.22, "distance_to_the_conduction_bottom_of_the_other_spin_eV": 1.4, "hole_mass_mₑ": 2.6, "hole_masses_by_direction_mₑ": {"at 5° from [110]": 1.5, "at 7° from [1−10]": 3.3, "at 6° from the normal to the ab plane": 5.1}, "hole_density_of_states_mass_mₑ": 3.0, "effective_density_of_valence_states_at_300_K_per_cm3": 1.3e+20, "valence_top_at": "near k = (0.17, −0.36, 0.5)", "distance_to_the_next_valence_band_of_its_spin_eV": 0.01, "distance_to_the_valence_top_of_the_other_spin_eV": 0.1}, "ground_state": {"method": "r²SCAN+U+rVV10", "program": "dft", "energy_above_hull_meV_per_atom": 66, "magnetic_order": "ferromagnetic", "kind_of_order_is_decided_in_this_method": false}, "notes_on_the_results": {"notes": ["HSE06 puts the valence top near k = (0.09, 0.11, 0.51), so the holes' masses may differ from these.", "The gap of these bands, 0.42 eV, is well under HSE06's, 1.12, so their edges may be other states than the real ones, or have other shapes.", "The remaining notes are on the crystal's structure and ground state.", "The crystal's relaxation moved far from the starting structure.", "The crystal's strongest bonds, judged by their lengths, formed layers before its relaxation, and now form a three-dimensional network.", "The magnetic order is undecided, since the lowest states are too close to rank with confidence.", "The gap depends on the order: in r²SCAN+U+rVV10 and on the same k-points, another state, with opposed spins and no net moment, has a gap that is 0.07 eV wider.", "The gap in r²SCAN+U+rVV10 may be too narrow, but a U on Mo or W can also open a gap in a crystal that is really a metal."]}, "run_times": {"this_property": ["r²SCAN+U+rVV10 single point with band energies, 6 runs (12 atoms, 120 k-points, spin-polarised): from 20 s (bands at 288 k-points) to 51 s (bands at 320 k-points) on 16 vCPUs, summing to 3.0 min.", "BoltzTraP2, band interpolation and Boltzmann transport (12 atoms, 11 bands, 598 irreducible k-points): 7 s on 4 vCPUs (AMD EPYC).", "Together these used 48 vCPU-minutes."]}}